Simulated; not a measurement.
{"formula": "Cr2RhTe6", "space_group": "P-31m", "property": "magnetic moments under pressure", "method": {"name": "r²SCAN+rVV10, from cells of slightly less and more volume with the shape and atoms relaxed, at 0 K", "program": "dft", "known_error": "In our tests of r²SCAN on three strongly magnetic metals, the net moment's fall with pressure was within 12% of the measured one in two of them, but three times too small in YFe₂, and in 29 crystals whose d ln m/d ln V was 1 or more, another meta-GGA found no magnetic order in half, and typically differed by a factor of two in the rest."}, "notes": ["Its molecules, chains or layers are only weakly bound to one another, so the modulus, and any slope per GPa, is rough.", "The values leave out spin–orbit coupling.", "The remaining notes are on the crystal's structure and ground state.", "r²SCAN+rVV10 can give a metal moments that are too large, or that the real one lacks, and can choose the wrong order."], "values": {"log_moment_slope_with_log_volume": 0.48, "hydrostatic_bulk_modulus_GPa": 41.3}, "structure": {"cell": {"a": 6.691, "c": 5.913}, "sites": [["Cr", "2c", "1/3", "2/3", 0], ["Rh", "1a", 0, 0, 0], ["Te", "6k", 0.3293, 0, 0.253]], "relaxed_in": "r²SCAN+rVV10", "starting_structure": "a calculated one from the Alexandria database"}, "ground_state": {"method": "r²SCAN+rVV10", "program": "dft", "energy_above_hull_meV_per_atom": 54, "magnetic_order": "antiferromagnetic"}, "notes_on_the_results": {"notes": ["With 2% less and more volume (steps of 0.02 in ln V), and the shape and atoms relaxed, in the same magnetic order, the pressure changes by +0.88 and −0.77 GPa, which is a bulk modulus of 41.3 GPa. Each 1% of volume changes a by 0.19% and c by 0.61%.", "The integral of the spin density's size, which is 0.87 μB per atom, changes by −0.94% when squeezed and by +0.96% when stretched, so d ln m/d ln V is 0.48."]}, "run_times": {"this_property": ["r²SCAN+rVV10 relaxation in a fixed cell, 7 runs (18 atoms, 320 k-points, spin-polarised): from 31 s (1 step) to 59 s (4 steps) on 16 vCPUs (AMD EPYC), summing to 4.8 min."]}}